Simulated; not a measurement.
{"title": "Selective deposition: a molecule's loss from a full layer of Hacac [acetylacetone (enol)] on a disordered RuO₂ layer on Ru(0001), with 3.8 OH per nm² (a model of ruthenium's native oxide), by H₂O [water]", "notation": "A star marks what is bound to the surface. Where an atom or a bond is called the face's, it may be the layer's.", "scope": "Only a few sorts of loss were searched, and “the by-product” is whatever leaves the layer. The co-reactant has to react within the layer. Any that splits elsewhere on the metal and diffuses in is left out. No other isomer of what leaves was searched.", "series": [{"series": "Selective deposition: a molecule's loss from a layer of Hacac [acetylacetone (enol)] on each surface, by H₂O [water]", "what_changes": "the surface"}, {"series": "Selective deposition: a molecule's loss from a layer of each inhibitor on a disordered RuO₂ layer on Ru(0001), with 3.8 OH per nm² (a model of ruthenium's native oxide), by H₂O [water]", "what_changes": "the inhibitor"}, {"series": "Selective deposition: a molecule's loss from a layer of Hacac [acetylacetone (enol)] on a disordered RuO₂ layer on Ru(0001), with 3.8 OH per nm² (a model of ruthenium's native oxide), by each co-reactant", "what_changes": "the co-reactant"}], "method": {"slab": "The slab has 3 atomic layers of the metal, of which the lowest is held at the bulk's places, under 16 formula units of RuO₂ that a learned potential cooled from 1400 K. r²SCAN+rVV10 chose the places of three split water molecules, and then relaxed shaken forms and the potential's annealed ones, until 60 further shakes gained under 0.02 eV. It carries a layer of C₅H₇O₂ from Hacac, held by O–Ru bonds, in place of some of the face's OH (Hacac + OH* → C₅H₇O₂* + H₂O), with 4 in the cell, or 2.5 per nm². Learned potentials proposed that packing, and it's full by our own criterion. For each sort of loss up to three molecules were tried, from the half that the potential finds better held (or the nearest pairs, for a disulfide), and the easiest is given. A weaker one may go sooner, and the last ones later. For this record DFT relaxed all but the 25 held atoms of the slab's 180 (Ru₉₁C₂₀H₃₀O₃₉), in a periodic cell of 13.49 by 13.49 Å at 120° (1.57 nm²) that is 30 Å high.", "dft": "Plane-wave PAW DFT, with a cutoff of 540 eV (around which the plane waves fade out), the single k-point (0.25, 0.25), Gaussian smearing of 0.2 eV and a dipole correction. Each gas is one molecule in a box, at the same cutoff. Structures were converged on r²SCAN+rVV10's own forces, to 0.03 eV/Å unless a doubt says otherwise, by our optimiser, in which a learned potential only chooses the next point. Each energy is then a single point with a search for lower electronic states, magnetic ones included. The values in optB88-vdW, rev-vdW-DF2 and RPBE are such single points on r²SCAN+rVV10's structures, and not those methods' own minima or saddles. RPBE has no dispersion term, so can put a state that dispersion binds, as it does a large adsorbed molecule, far too high.", "search_for_poses": "The bound state is the lowest unreacted one that the searches for reactions met, so only places near the reacting sites were tried.", "search_for_reactions": "The sorts of reaction were chosen by rule, from the molecule's groups and the face's sites. Each was searched with the potential PET-MAD (PET-MAD-S 1.6, learned from r²SCAN without spin), with D3(BJ) added, from many docked starts at a few sites of each kind, by climbing from half-made bonds and by driving them. DFT followed the likeliest paths of the likeliest sorts, going by their tops and by how firmly their products are held. A product is its own path's, where one was joined, and a lower one may lie at another site. No barrier was searched for between the gas, the bound state and a path's own start. A lower path, or another reaction altogether, may exist.", "warnings": "The optimiser's points go through the program's interface for dynamics, which can warn of a trajectory's energy whenever the search jumps to an unrelated structure. A real change of electronic state at a given structure shows against its single point, and is then listed as a doubt.", "states": "All of these are r²SCAN+rVV10's, unless a key names another method. An atom's number is its place in the cell, and a bonded neighbour is any atom within about 1.3 times the sum of the covalent radii, which at a saddle can be a mere contact. An imaginary wavenumber is from DFT's curvature along a direction that the optimiser's model gave, so its size is a lower limit. Atoms' moments are Hirshfeld's. Where a molecule has no bound empty level, its LUMO is a state of its box. A d band's centre is taken from 10 eV below the Fermi level to 5 eV above. The dipole is the whole cell's, and is positive where its positive end is on top. Positions are those of the molecule and the atoms that hold it, with the vacuum along +z."}, "known_errors": ["This method's transition states missed our check against measurements: r²SCAN+rVV10 put 18 of 19, mostly of small molecules on silicon and metals, lower against the gas than experiments do, and was off by 0.38 eV on average (76% of their mean size, or 3.7 decades in a rate at 250 °C), and rev-vdW-DF2 by 0.30 eV (59%). A second check judged r²SCAN+rVV10's mean errors by pass marks that we fixed beforehand. Its measurements are mostly of small molecules, and its desorptions mostly of weakly bound ones, near 200 K. The 55 free-energy barriers to desorption from metals were 22% off, mostly too high, which passes, but is no better than guessing one value for all (rev-vdW-DF2 was 30% off, mostly too low, and misses). Without Au and Ag r²SCAN+rVV10's error is 32%, which would miss. The 31 on bare oxides and graphite were 18% off, which passes (rev-vdW-DF2 was 29% off, and misses). The 20 prefactors of desorption were 1.5 decades off, mostly too high, which only just passes, but is no better than guessing one value for all. The 16 free-energy barriers to a first reaction on metals were 26% off, mostly too low, which misses (rev-vdW-DF2 was 26% off, mostly too low, and misses). The 14 free-energy barriers to a layer's decomposition on metals were 51% off, mostly too high, which misses, and is no better than guessing one value for all (rev-vdW-DF2 was 50% off, and misses). The worst was four times too high, in a perfect layer that left its fragments no free site, and 3 more layers gave no value. The 10 chances that a precursor reacts at a collision were 4.2 decades off, too high in 8, which misses, and is no better than guessing one value for all (rev-vdW-DF2 was 4.0 decades off, too high in 8, and misses). About half of those references are our estimates from the dose that saturates a face, whereas the calculation is for its best site. The 12 chances that H₂ or CH₄ reacts at a collision with a metal were 1.6 decades off, too high in 12, which passes (rev-vdW-DF2 was 1.0 decades off, too high in 10, and passes). The 43 full layers' densities were 27% off, which misses. On metals the outcome was right for 42 of 43 molecules that react on heating, and 18 of 27 that leave whole, which misses. Another 5 of its slowest cases hadn't ended. No rate was checked for a precursor of Mo, Ru or Hf, on a native oxide, or for any precursor on a layer.", "Outside the rates, energies are electronic ones, extrapolated to no smearing, with no zero-point, thermal or entropy terms and no spin–orbit coupling. They hold for this slab and coverage, and the slab's size wasn't varied for this case.", "The layer is one small, perfect patch, and its neighbours' rearranging adds noise to every energy. A molecule beside a gap, a step or an earlier loss may go much sooner. One that has made further bonds to the face or to its neighbours, which this layer leaves out, may go much later.", "These are calculated steps on ideal slabs, and no forecast of whether or where a film grows, even where the methods agree. A rule that we built on such steps called 22 of 50 published cases of selective deposition rightly (44%), where always saying “no selectivity” gets 25."], "doubts": ["Some of these results are doubtful; see the notes after them."], "binding": {"value": {"quantity": "adsorption energy, which is negative where it binds. With its sign turned it's the barrier to desorption, if none lies in the way of adsorption", "eV": {"r²SCAN+rVV10": -1.24, "optB88-vdW": -1.04, "rev-vdW-DF2": -0.99, "RPBE": -0.2}, "agreement": "The slab's 3 methods with dispersion agree on the sign, and span 0.25 eV, or 20% of r²SCAN+rVV10's value. RPBE, without dispersion, has the same sign as r²SCAN+rVV10."}, "held_by": "1 bond between its O and the face's Ru and 2 hydrogen bonds between its H and the face's O", "shortest_distances_Å": {"its O to the face's Ru": 2.15, "its H to the face's O": 1.48}, "its_most_stretched_bond": "O–H, by 6%", "states": {"the surface alone": {"bonded_neighbours_Å": {"Ru76": "O121 1.85, O103 1.95, O100 1.98, O94 2.14, Ru65 2.66, Ru64 3.12", "O78": "Ru93 2.00, Ru108 2.05, Ru70 2.08"}, "bader_charges_e": {"Ru76": 1.24, "O78": -0.91}, "moments_muB": {"cell": -2.26, "Ru76": -0.74, "O78": -0.01}, "work_function_eV": 3.94, "d_band_centres_from_the_fermi_level_eV": {"Ru76": -1.76}, "cell's_moment_by_method_muB": {"r²SCAN+rVV10": 2.3, "rev-vdW-DF2": 0.0, "optB88-vdW": 0.0, "RPBE": 0.0}, "dipole_e_Å": 1.15}, "the free molecule": {"bonded_neighbours_Å": {"O181": "H182 0.96, H183 0.96", "H183": "O181 0.96"}, "bader_charges_e": {"O181": -1.13, "H183": 0.57}, "homo_lumo_gap_eV": {"r²SCAN+rVV10": 7.22}}, "the bound molecule": {"bonded_neighbours_Å": {"Ru76": "O121 1.87, O100 1.96, O103 2.00, O181 2.15, O94 2.17, Ru65 2.72", "O78": "Ru93 2.01, Ru108 2.05, Ru70 2.11", "O181": "H182 0.98, H183 1.02, Ru76 2.15", "H183": "O181 1.02"}, "bader_charges_e": {"Ru76": 1.36, "O78": -0.99, "O181": -1.16, "H183": 0.65, "sum over the atoms from the gas": 0.12}, "moments_muB": {"cell": -3.29, "Ru76": -0.52, "O78": 0.0, "O181": -0.01, "H183": 0.0}, "work_function_eV": 3.97, "dipole_e_Å": 1.13}}, "vibrations": {"method": "r²SCAN+rVV10, harmonic, with imaginary wavenumbers written as negative", "moving_atoms": "H2O3", "zero_point_energy_less_the_reactants_eV": 0.11, "wavenumbers_per_cm": [3440, 2684, 1619, 1100, 901, 618, 595, 567, 479, 439, 404, 345, 285, 249, 174]}, "positions_Å": "Ru65 7.97 -1.66 10.19; Ru70 10.96 -1.63 10.24; Ru76 8.52 -2.32 12.77; O78 11.79 -1.77 12.18; Ru93 13.19 -0.33 12.29; O94 9.35 -0.89 11.37; O100 8.08 -3.92 13.82; O103 9.74 -3.75 12.06; Ru108 13.56 -2.79 12.19; O121 7.57 -1.18 13.90; O181 10.13 -1.66 14.03; H182 10.01 -0.70 14.16; H183 10.89 -1.74 13.35"}, "notes_on_the_binding": ["In optB88-vdW the atoms' moments differ much from r²SCAN+rVV10's in the surface alone and the bound molecule.", "In rev-vdW-DF2 the atoms' moments differ much from r²SCAN+rVV10's in the surface alone and the bound molecule.", "In RPBE the atoms' moments differ much from r²SCAN+rVV10's in the surface alone and the bound molecule."], "reactions": [{"sort": "the group's replacement by the co-reactant", "equation": "C₅H₇O₂* + H₂O → Hacac + OH*", "reacting_bonds": {"where_the_product's_search_began": "at a Ru atom bonded to four O, for the first molecule that was tried", "bonds_to_form": ["H182–O159"], "bonds_to_break": ["O181–H182"], "pairs_that_the_search_drew_together": ["O181–Ru81"], "bonds_free_to_break_or_stay": ["O155–Ru90", "O159–Ru90"]}, "outcome": "No path for this step was found, so the barrier is unknown. The search ended thus: “The search hadn't ended after 191 DFT calculations.” The product is the lowest that a separate search with the potential found, relaxed by DFT. The product has a lower form, which a learned potential found and DFT relaxed, and the way to it wasn't calculated. DFT relaxed another start at this site to a minimum with the by-product still adsorbed, and that gives the products on the surface. No way to it was joined.", "doubts": ["Some of these results are doubtful; see the notes after them."], "values": [{"quantity": "reaction energy with all the products on the surface, from the reactants apart", "eV": {"r²SCAN+rVV10": 0.06, "optB88-vdW": 0.27, "rev-vdW-DF2": 0.38, "RPBE": 0.88}, "agreement": "The slab's 3 methods with dispersion agree on the sign, and span 0.32 eV, about a value near zero. RPBE, without dispersion, has the same sign as r²SCAN+rVV10."}, {"quantity": "reaction energy with the by-product in the gas, from the reactants apart", "eV": {"r²SCAN+rVV10": 0.62, "optB88-vdW": 0.76, "rev-vdW-DF2": 0.47, "RPBE": -0.52}, "agreement": "The slab's 3 methods with dispersion agree on the sign, and span 0.29 eV, or 47% of r²SCAN+rVV10's value. RPBE, without dispersion, has the opposite sign to r²SCAN+rVV10."}, {"quantity": "the same, with the product in its settled form", "eV": {"r²SCAN+rVV10": 0.48, "optB88-vdW": 0.6, "rev-vdW-DF2": 0.35, "RPBE": -0.75}, "agreement": "The slab's 3 methods with dispersion agree on the sign, and span 0.25 eV, or 52% of r²SCAN+rVV10's value. RPBE, without dispersion, has the opposite sign to r²SCAN+rVV10."}, {"quantity": "desorption energy of the by-product, which includes the surface's relaxation afterwards, with no barrier searched for", "eV": {"r²SCAN+rVV10": 0.56, "optB88-vdW": 0.49, "rev-vdW-DF2": 0.09, "RPBE": -1.41}, "agreement": "The slab's 3 methods with dispersion agree on the sign, and span 0.47 eV, or 84% of r²SCAN+rVV10's value. RPBE, without dispersion, has the opposite sign to r²SCAN+rVV10."}], "notes": ["In optB88-vdW the atoms' moments differ much from r²SCAN+rVV10's in the surface before the step, the adsorbed complex, the surface after the step, the settled product and the products together on the surface.", "In rev-vdW-DF2 the atoms' moments differ much from r²SCAN+rVV10's in the surface before the step, the adsorbed complex, the surface after the step, the settled product and the products together on the surface.", "In RPBE the atoms' moments differ much from r²SCAN+rVV10's in the surface before the step, the adsorbed complex, the surface after the step, the settled product and the products together on the surface."], "states": [{"state": "the surface after the step", "is": "a minimum", "lengths_Å": {"O181–Ru81": 3.68}, "bonded_neighbours_Å": {"Ru81": "O121 1.89, O91 2.00, O98 2.04, O92 2.07, Ru60 2.68, Ru65 3.13", "Ru90": "O107 1.85, O110 1.85, O112 1.97, O181 2.00, O116 2.06", "O181": "H183 0.98, Ru90 2.00, Ru120 2.02"}, "bader_charges_e": {"Ru81": 1.17, "Ru90": 1.77, "O181": -1.01}, "moments_muB": {"cell": -3.14, "Ru81": 0.07, "Ru90": -1.23, "O181": -0.06}, "work_function_eV": 4.32, "cell's_moment_by_method_muB": {"r²SCAN+rVV10": 3.1, "rev-vdW-DF2": 0.1, "optB88-vdW": 0.6, "RPBE": 1.2}, "dipole_e_Å": 0.82, "other_bonds_since_the_reactants": "Ru72–O116, Ru90–O181 and Ru120–O181 formed, and O116–Ru120 parted"}, {"state": "the leaving gas", "is": "a molecule of C₅H₈O₂", "lengths_Å": {"H182–O159": 1.03}, "bonded_neighbours_Å": {"O155": "C154 1.25", "O159": "H182 1.03, C157 1.31", "H182": "O159 1.03"}, "bader_charges_e": {"O155": -1.2, "O159": -1.2, "H182": 0.64}, "homo_lumo_gap_eV": {"r²SCAN+rVV10": 4.08}}, {"state": "the settled product", "bonded_neighbours_Å": {"Ru81": "O121 1.90, O91 2.01, O92 2.03, O98 2.03, Ru60 2.68, Ru65 3.11", "Ru90": "O110 1.81, O107 1.81, O116 1.97, O112 1.97, O181 2.02", "O181": "H183 0.99, Ru90 2.02, Ru120 2.04"}, "bader_charges_e": {"Ru81": 1.18, "Ru90": 1.84, "O181": -1.03}, "moments_muB": {"cell": -4.24, "Ru81": -0.26, "Ru90": -0.5, "O181": -0.04}, "work_function_eV": 4.3, "dipole_e_Å": 0.84}, {"state": "the products together on the surface", "bonded_neighbours_Å": {"Ru81": "O121 1.86, O181 1.93, O92 2.00, O91 2.06, O98 2.14, Ru60 2.79", "Ru90": "O107 1.83, O110 1.88, O112 2.05, O155 2.11, O116 2.33", "O155": "C154 1.27, Ru90 2.11", "O159": "H182 0.99, C157 1.30", "O181": "H183 0.97, Ru81 1.93", "H182": "O159 0.99"}, "bader_charges_e": {"Ru81": 1.55, "Ru90": 1.59, "O155": -1.16, "O159": -1.19, "O181": -0.98, "H182": 0.67}, "moments_muB": {"cell": -1.48, "Ru81": 0.61, "Ru90": -1.72, "O155": -0.03, "O159": 0.0, "O181": 0.04, "H182": 0.0}, "work_function_eV": 3.73, "dipole_e_Å": 1.33}], "positions_Å": {"the surface after the step": "Ru60 -1.37 10.12 10.20; Ru65 1.24 10.04 10.16; Ru81 -0.51 10.45 12.72; Ru90 2.50 14.67 13.56; O91 -2.38 10.17 12.06; O92 -0.08 12.36 12.04; O98 -1.19 8.75 13.63; O107 1.78 16.10 14.49; O110 3.49 13.29 14.30; O112 4.29 15.49 13.51; O116 2.72 14.05 11.61; Ru120 0.02 14.30 12.46; O121 1.06 10.68 13.75; O181 0.94 13.53 14.10; H183 1.15 12.58 13.96"}, "notes_on_the_results": {"doubts": ["The single point of the settled product has a force of 0.14 eV/Å, where the run that made its structure had 0.01.", "The program warned of the electronic state or energy of the settled product (changed order).", "The single point of the products together on the surface has a force of 0.20 eV/Å, where the run that made its structure had 0.03.", "The program warned of the electronic state or energy of the products together on the surface (lower energy magnetic state)."]}}], "rates": {"about": "Rates are by transition-state theory, from each named method's energies on r²SCAN+rVV10's structures, with a value for each temperature. The spread is the range of the methods' logarithms. rev-vdW-DF2 and optB88-vdW are close kin, so their agreement shows little. Gases are ideal, with their translation, rigid rotation, symmetry number and spin. Calculated vibrations are r²SCAN+rVV10's harmonic ones, of the whole molecule and of the surface's light atoms that it engages. A small imaginary one counts as real, and any under 50 cm⁻¹ is raised to that. Estimated vibrations come from a rule of ours, which turns a gas's rigid motions into soft vibrations and is fitted to calculated ones, so their prefactors are only typical ones. On 919 calculated states, most of them outside that fit, it misses the free energy's thermal part by 12% on average (about 13-fold in a rate at 280 °C), and by far more with bulky ligands, so it's shifted to match a like calculated state where there is one. Every site is taken to cover 0.2 nm², to match the calculated one, to ignore its neighbours and to trap each molecule that strikes it while it's empty. Desorption follows from that by detailed balance. “At once” marks a constant over kT/h, about 10¹³ s⁻¹, where this theory fails and no spread is given. A reaction's rate is how fast an unreacted site is converted for good, if that were its only reaction. A layer's group that leaves as a molecule counts as lost only once it's in the gas. The rate includes the wait for a molecule, so it can't exceed the collisions, and methods that all reach that limit may still differ on the barrier. Tunnelling, other conformers and a weakly bound molecule's free gliding are left out, so the spread isn't the whole error. These are single steps on an ideal face, and not rates of growth.", "celsius": [150, 250, 350, 450], "gas_pressure_Pa": 10, "log10_collisions_with_a_site_per_second": [4.8, 4.7, 4.7, 4.7], "the_whole_molecule": {"vibrations": "calculated", "entropy_of_adsorption_J_per_mol_K_at_250_C_and_1_bar": -163, "desorption": {"log10_prefactor_per_second_at_250_C": 17.1, "arrhenius_activation_energy_eV_at_250_C": {"r²SCAN+rVV10": 1.16, "rev-vdW-DF2": 0.91, "optB88-vdW": 0.96}, "log10_rate_constant_per_second": {"r²SCAN+rVV10": [3.2, 5.8, 7.6, 8.9], "rev-vdW-DF2": [6.2, 8.3, 9.7, 10.7], "optB88-vdW": [5.6, 7.8, 9.3, 10.3], "spread": [3.0, 2.5, 2.1, 1.8]}}, "log10_share_of_sites_taken_if_it_did_not_react": {"r²SCAN+rVV10": [0.0, -1.1, -2.9, -4.2], "rev-vdW-DF2": [-1.5, -3.6, -5.0, -6.0], "optB88-vdW": [-0.9, -3.1, -4.6, -5.7], "spread": [1.5, 2.5, 2.1, 1.8]}}, "reactions": [{"equation": "C₅H₇O₂* + H₂O → Hacac + OH*", "note": "No path was found, so it has no rate."}]}, "notes_on_the_results": {"doubts": ["This is one patch of 1.6 nm², whose sites differ from each other and from other patches', and it has many forms of much the same energy. Its thickness and oxygen content were set, and not calculated. In r²SCAN+rVV10 some of its Ru have weak moments, which weren't checked against a measurement.", "The layer is crowded, in that its weakest molecule gains 1.1 eV less than a lone one in r²SCAN+rVV10. Any one molecule's loss can relieve that, so a fast loss may only thin the layer."]}, "run_times": ["a run of the DFT code that needed more memory, 23 runs (168 to 183 atoms): 859 to 5,402 s each on 16 vCPUs (AMD EPYC, Intel Xeon).", "r²SCAN+rVV10 relaxation, with the learned potential PET-MAD choosing the steps, 7 runs (168 to 183 atoms): 1,086 to 2,736 s each on 32 vCPUs (AMD EPYC, Intel Xeon).", "r²SCAN+rVV10 single point, with a search for lower electronic states, 9 runs (168 to 183 atoms): 1,032 to 4,159 s each on 16 vCPUs (AMD EPYC, Intel Xeon).", "r²SCAN+rVV10 relaxation of a molecule in the DFT code, with the learned potential PET-MAD choosing the steps, 2 runs (3 to 15 atoms): 14 to 88 s each on 8 vCPUs (AMD EPYC, Intel Xeon).", "r²SCAN+rVV10 single point of a molecule in the DFT code, with a search for lower electronic states, 2 runs (3 to 15 atoms): 15 to 93 s each on 8 vCPUs (AMD EPYC, Intel Xeon).", "search for the step's paths with the learned potential PET-MAD and D3(BJ) (183 atoms): 9,775 s on 32 vCPUs (Intel Xeon).", "r²SCAN+rVV10 search for saddles and their ends in the DFT code, with the learned potential PET-MAD choosing the steps (183 atoms): 54,115 s on 32 vCPUs (Intel Xeon).", "search for the lowest product with the learned potential PET-MAD and D3(BJ) (183 atoms): 606 s on 32 vCPUs (Intel Xeon).", "r²SCAN+rVV10 search near a path's top in the DFT code, with the learned potential PET-MAD choosing the steps, 2 runs (183 atoms): 1,852 to 5,138 s each on 32 vCPUs (AMD EPYC, Intel Xeon).", "rev-vdW-DF2 single point, with a search for lower electronic states, 6 runs (168 to 183 atoms): 773 to 2,550 s each on 16 vCPUs (AMD EPYC, Intel Xeon).", "optB88-vdW single point, with a search for lower electronic states, 6 runs (168 to 183 atoms): 1,067 to 4,420 s each on 16 vCPUs (AMD EPYC, Intel Xeon).", "RPBE single point, with a search for lower electronic states, 6 runs (168 to 183 atoms): 711 to 10,527 s each on 16 vCPUs (AMD EPYC, Intel Xeon).", "anneals by molecular dynamics, and relaxations with a learned potential, and not DFT (168 atoms): 63 s on one shared H100.", "rev-vdW-DF2 single point of a molecule in the DFT code, with a search for lower electronic states, 2 runs (3 to 15 atoms): 9 to 40 s each on 8 vCPUs (AMD EPYC).", "optB88-vdW single point of a molecule in the DFT code, with a search for lower electronic states, 2 runs (3 to 15 atoms): 16 to 40 s each on 8 vCPUs (AMD EPYC).", "RPBE single point of a molecule in the DFT code, with a search for lower electronic states, 2 runs (3 to 15 atoms): 6 to 28 s each on 8 vCPUs (AMD EPYC).", "r²SCAN+rVV10 force constants by finite differences in the DFT code, 13 runs (168 to 183 atoms): 1,025 to 5,857 s each on 32 vCPUs (AMD EPYC, Intel Xeon).", "r²SCAN+rVV10 force constants by finite differences in the DFT code, 2 runs (3 to 15 atoms): 57 to 693 s each on 8 vCPUs (AMD EPYC, Intel Xeon)."]}